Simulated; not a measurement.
{"formula": "IrGe2", "space_group": "C2/m", "property": "plasma frequency and Fermi velocity", "method": {"name": "r²SCAN", "program": "The DFT code and BoltzTraP2 26.3.1", "known_error": "In our tests on 28 metals, its plasma frequencies missed the measured ones by 13% in the median and were mostly too high, most of all in the magnets Fe and FeSn, at 1.7 and 2.6 times the measured."}, "notes": ["BoltzTraP2 interpolated the bands from 614 irreducible k-points. The sums over the Fermi surface are at 300 K, without spin–orbit coupling. The plasma frequency is Drude's, unscreened. All electrons are taken to have one mean free path λ, which isn't calculated. Correlations that make electrons heavier are left out."], "structure": {"cell": {"a": 8.584, "b": 3.571, "c": 7.456, "beta": 120.45}, "sites": [["Ir", "4i", 0.1552, 0, 0.2022], ["Ge", "4i", 0.1569, 0, 0.5479], ["Ge", "4i", 0.4062, 0, 0.1104]], "relaxed_in": "r²SCAN", "starting_structure": "a calculated one from the Alexandria database"}, "values": {"plasma_frequency_eV": 3.94, "rms_fermi_velocity_1e5_m_per_s": 5.44, "resistivity_times_mean_free_path_1e-16_ohm_m2": 19.1, "lowest_plasma_frequency_eV": 2.84, "highest_plasma_frequency_eV": 5.22, "resistivity_times_mean_free_path_along_best_axis_1e-16_ohm_m2": 12.2, "resistivity_times_mean_free_path_along_worst_axis_1e-16_ohm_m2": 35.6}, "ground_state": {"method": "r²SCAN", "program": "dft", "energy_above_hull_meV_per_atom": 39, "magnetic_order": "none"}, "notes_on_the_results": {"notes": ["The plasma frequency is 5.22 eV along b, 3.36 at 26° from c and 2.84 at 26° from the normal to the bc plane, with a root mean square of 3.94.", "The resistivity times λ is 12.2 × 10⁻¹⁶ Ω m² along b, 21.3 at 24° from c and 35.6 at 24° from the normal to the bc plane, with a harmonic mean of 19.1."]}, "run_times": {"this_property": ["r²SCAN single point with band energies (6 atoms, 480 k-points, bands at 221 k-points): 18 s on 4 vCPUs (AMD EPYC).", "r²SCAN single point with band energies, 2 runs (6 atoms, 480 k-points): 10 s (bands at 320 k-points) and 11 s (bands at 614 k-points) on 16 vCPUs (AMD EPYC).", "BoltzTraP2, band interpolation and Boltzmann transport, 2 runs (6 atoms, 3 bands): 3 s (221 irreducible k-points) and 5 s (614 irreducible k-points) on 4 vCPUs (AMD EPYC).", "Together these used 7.3 vCPU-minutes."]}}